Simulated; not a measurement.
{"title": "A matched pair for the selective deposition of Ru: Ru(EtCp)₂, with SiMe₃(NMe₂) as the inhibitor, on O-covered Ru and on SiOCH", "precursor": "Ru(EtCp)₂ [bis(ethylcyclopentadienyl)ruthenium]", "inhibitor": "SiMe₃(NMe₂) [(dimethylamino)trimethylsilane]", "co-reactant": "H₂ [hydrogen]", "series": ["Selective deposition: Ru(EtCp)₂ [bis(ethylcyclopentadienyl)ruthenium], after SiMe₃(NMe₂) [(dimethylamino)trimethylsilane], on two surfaces. The first is each member in turn, and the second is methylated amorphous SiO₂ (a model of SiOCH), with 2.8 Si–CH₃ and 1.4 OH per nm²"], "method": "Plane-wave PAW DFT, on periodic slabs. Learned potentials quenched any glass and proposed the poses and paths, and r²SCAN+rVV10 refined the lowest, so it gives the structures, bond lengths and charges. The other functionals' energies are single points on those structures, with hybrids only where the slab has a gap. A lower pose or path may exist, and only a few sorts of first reaction were searched. On a layer those were up to three sorts at what is left of the surface, and one attack on the inhibitor.", "known_errors": "Such calculations failed our test of whether they predict a measured selectivity. A kinetic rule, which we fixed beforehand, turned their energies into a call of growth on one surface, on the other, or with no selectivity. It was right for 22 of 50 published cases (44%), where always saying “no selectivity” is right for 25. Of the 25 selective cases it got 6 and had 3 backwards, and it called 9 of the other 25 selective. Where all the functionals agreed it was right for 19 of 38. On 24 further cases it got 11, as does that same guess. This tests the slabs, the energies and that rule together, and says nothing of any one energy's accuracy. The simpler comparisons of rates that are given here weren't tested themselves, and neither they nor the methods' agreement should be read as a forecast of whether or where a film grows. Each surface is one small, ideal patch, which is taken to stay as it is. A rate is that of the most reactive site that was found, however scarce, so a face with few such sites can seem as reactive as one with many. Steps, grain boundaries, dirt, later reactions, the precursor's decomposition in the gas and the growth of nuclei are left out, so a ratio of first steps' rates isn't a film's selectivity. This method's transition states missed our check against measurements: r²SCAN+rVV10 put 18 of 19, mostly of small molecules on silicon and metals, lower against the gas than experiments do, and was off by 0.38 eV on average (76% of their mean size, or 3.7 decades in a rate at 250 °C), and rev-vdW-DF2 by 0.30 eV (59%). A second check judged r²SCAN+rVV10's mean errors by pass marks that we fixed beforehand. Its measurements are mostly of small molecules, and its desorptions mostly of weakly bound ones, near 200 K. The 55 free-energy barriers to desorption from metals were 22% off, mostly too high, which passes, but is no better than guessing one value for all (rev-vdW-DF2 was 30% off, mostly too low, and misses). Without Au and Ag r²SCAN+rVV10's error is 32%, which would miss. The 31 on bare oxides and graphite were 18% off, which passes (rev-vdW-DF2 was 29% off, and misses). The 20 prefactors of desorption were 1.5 decades off, mostly too high, which only just passes, but is no better than guessing one value for all. The 16 free-energy barriers to a first reaction on metals were 26% off, mostly too low, which misses (rev-vdW-DF2 was 26% off, mostly too low, and misses). The 14 free-energy barriers to a layer's decomposition on metals were 51% off, mostly too high, which misses, and is no better than guessing one value for all (rev-vdW-DF2 was 50% off, and misses). The worst was four times too high, in a perfect layer that left its fragments no free site, and 3 more layers gave no value. The 10 chances that a precursor reacts at a collision were 4.2 decades off, too high in 8, which misses, and is no better than guessing one value for all (rev-vdW-DF2 was 4.0 decades off, too high in 8, and misses). About half of those references are our estimates from the dose that saturates a face, whereas the calculation is for its best site. The 12 chances that H₂ or CH₄ reacts at a collision with a metal were 1.6 decades off, too high in 12, which passes (rev-vdW-DF2 was 1.0 decades off, too high in 10, and passes). The 43 full layers' densities were 27% off, which misses. On metals the outcome was right for 42 of 43 molecules that react on heating, and 18 of 27 that leave whole, which misses. Another 5 of its slowest cases hadn't ended. No rate was checked for a precursor of Mo, Ru or Hf, on a native oxide, or for any precursor on a layer. The SiOCH slab may not be in its lowest form. ", "definitions": "Energies are electronic ones, in eV, with no zero-point term. A binding energy, a top and a reaction energy count from the surface and the molecule apart, and are negative where they lie lower. A reaction's top is its highest saddle, or what stands in for one, and its products may lie higher still. Its barrier is that top above the whole molecule's bound state, as it's given. No barrier was searched between that state and the gas or a path's start, so the desorption barrier is taken as the binding's size. A reaction's values are those of the site where its path was followed, and its product may lie lower at another. A table of the fastest reaction's rates takes each method's own fastest at each temperature. But on a layer each reaction's way in from the gas was followed too, and gives the top where it's the harder step. A layer's loss counts from the intact layer, with any co-reactant apart. It's that of one of the better-held molecules, so a weaker one may go sooner, and the last ones later. A method that has no value for it is given r²SCAN+rVV10's in the fates. Those and the uptakes are a freshly dosed layer's, before any co-reactant. A star marks what is bound to the surface, and ·H a molecule or ligand that has taken up a hydrogen.", "rates": {"about": "Rates are by transition-state theory, from each named method's energies on r²SCAN+rVV10's structures, with a value for each temperature. The spread is the range of the methods' logarithms. rev-vdW-DF2 and optB88-vdW are close kin, so their agreement shows little. Gases are ideal, with their translation, rigid rotation, symmetry number and spin. Calculated vibrations are r²SCAN+rVV10's harmonic ones, of the whole molecule and of the surface's light atoms that it engages. A small imaginary one counts as real, and any under 50 cm⁻¹ is raised to that. Estimated vibrations come from a rule of ours, which turns a gas's rigid motions into soft vibrations and is fitted to calculated ones, so their prefactors are only typical ones. On 919 calculated states, most of them outside that fit, it misses the free energy's thermal part by 12% on average (about 13-fold in a rate at 280 °C), and by far more with bulky ligands, so it's shifted to match a like calculated state where there is one. For a bulky precursor that is bonded or reacting on an insulator's layer, that shift instead comes from fits of ours to how tightly its structure is held, made on about 4,000 calculated states. With each face left out in turn, they miss those states' thermal part by 5% on average (about threefold in a rate at 250 °C). They're less sure in the most crowded states, and at a top that is no saddle. On a conductor's layer the same fits are used, and are less sure, since they were made on insulators. They're corrected there by half of their mean miss on the clean face, for that precursor or else for others. Every site is taken to cover 0.2 nm², to match the calculated one, to ignore its neighbours and to trap each molecule that strikes it while it's empty. Desorption follows from that by detailed balance. “At once” marks a constant over kT/h, about 10¹³ s⁻¹, where this theory fails and no spread is given. A reaction's rate is how fast an unreacted site is converted for good, if that were its only reaction. A product can fall back until its by-product leaves, or until a further step uses it up, which is assumed to take a second. Only the time that a site spends unreacted is counted, so a rate can exceed that step's. A layer's group that leaves as a molecule counts as lost only once it's in the gas. An H atom that splits off an arriving molecule on a metal is assumed not to return. The rate includes the wait for a molecule, so it can't exceed the collisions, and methods that all reach that limit may still differ on the barrier. Tunnelling, other conformers and a weakly bound molecule's free gliding are left out, so the spread isn't the whole error. These are single steps on an ideal face, and not rates of growth.", "celsius": [150, 250, 350], "pressures_Pa": {"precursor": 10, "inhibitor": 100, "co-reactant": 100}}, "surfaces": {"O-covered Ru": {"is": "Ru(0001), with a quarter layer of O in hcp hollows (2×2)", "work_function_eV": {"r²SCAN+rVV10": 5.29}}, "SiOCH": {"is": "methylated amorphous SiO₂ (a model of SiOCH), with 2.8 Si–CH₃ and 1.4 OH per nm²", "note": "This is one patch of 1.5 nm² of one glass, whose sites differ from each other and from other patches'. It has strained small rings, and hollows about 5 Å deep. Its methyls are all on top, where a real low-k film also has them inside, and often pores.", "slab's_band_edges_from_the_vacuum_eV": {"r²SCAN+rVV10": {"highest_filled": -7.73, "lowest_empty": -1.43}, "HSE06-D3(BJ)": {"highest_filled": -8.57, "lowest_empty": -1.24}}}}, "precursor_on_the_clean_surfaces": {"O-covered Ru": {"cell": "1.01 nm², 68 atoms before the gas, 3×3 k-points and 540 eV", "doubts": ["Some of these results are doubtful; see the notes after them."], "whole_molecule": {"held_by": "1 bond between its C and the face's Ru", "shortest_distances_Å": {"its C to the face's Ru": 2.44}, "bader_charge_of_the_bound_molecule_e": 0.11, "binding_energy_eV": {"r²SCAN+rVV10": -1.51, "rev-vdW-DF2": -1.2, "optB88-vdW": -1.4, "spread": "0.31 eV (21%)"}, "vibrations": "calculated"}, "fastest_reaction_by_r²SCAN+rVV10_at_250_C": {"equation": "Ru(EtCp)₂ → C₁₄H₁₇Ru* + H*, by C–H scission, on the face's metal atoms", "doubts": ["Some of these results are doubtful; see the notes after them."], "sort": "scission of one of its C–H bonds on the face's metal atoms", "lengths_at_its_top_Å": {"C–H, parting": 1.66}, "bader_charge_of_the_gas's_atoms_at_its_end_e": -0.33, "top_eV": {"r²SCAN+rVV10": -1.1, "rev-vdW-DF2": -0.81, "optB88-vdW": -0.94, "spread": "0.29 eV (26%)"}, "reaction_energy_eV": {"r²SCAN+rVV10": -1.49, "rev-vdW-DF2": -1.12, "optB88-vdW": -1.24, "spread": "0.37 eV (25%)"}, "vibrations": "calculated", "log10_prefactor_per_second_at_250_C": 13.7, "notes_on_the_results": {"doubts": ["By r²SCAN+rVV10 at 250 °C its H could return within a second, so its rate holds only if that H is carried off.", "Its reaction energy is that of a lower form of the product, to which no way was calculated."]}}, "log10_rate_of_the_fastest_reaction_per_site_per_second": {"r²SCAN+rVV10": [4.2, 4.1, 4.1], "rev-vdW-DF2": [4.2, 4.1, 4.1], "optB88-vdW": [4.2, 4.1, 4.1], "spread": [0.0, 0.0, 0.0]}, "other_reactions": [{"equation": "Ru(EtCp)₂ → C₁₄H₁₇Ru* + H*, by C–H scission, with the H going to the face's O", "doubts": ["Some of these results are doubtful; see the notes after them."], "r²SCAN+rVV10": {"reaction_energy_eV": -1.55}, "notes_on_the_results": {"doubts": ["At 250 °C its product mostly falls back.", "A stretch of its way has no located saddle, and a higher one may lie there.", "One of its bonds parts where no saddle was located, so its saddle is that of another stage.", "Its reaction energy is that of a lower form of the product, to which no way was calculated."]}}, {"equation": "Ru(EtCp)₂ → Ru(EtCp)* + EtCp*", "doubts": ["Some of these results are doubtful; see the notes after them."], "r²SCAN+rVV10": {"reaction_energy_eV": -1.89}, "notes_on_the_results": {"doubts": ["Its top is a saddle that a separate search of ours found, and wasn't converged again here.", "Its reaction energy is that of a lower form of the product, to which no way was calculated."]}}], "notes_on_the_results": {"doubts": ["The bound molecule comes within 2.4 Å of its periodic image, so its energy includes that contact."]}}, "SiOCH": {"cell": "1.45 nm², 109 atoms before the gas, 1×1 k-points and 540 eV", "whole_molecule": {"held_by": "no bond or hydrogen bond, going by distances", "shortest_distances_Å": {"its C to the face's H": 2.1}, "bader_charge_of_the_bound_molecule_e": 0.03, "binding_energy_eV": {"r²SCAN+rVV10": -0.84, "rev-vdW-DF2": -0.77, "optB88-vdW": -1.1, "HSE06-D3(BJ)": -0.97, "ωB97M-V": -0.9, "spread": "0.33 eV (39%)"}, "vibrations": "calculated", "desorption": {"log10_prefactor_per_second_at_250_C": 17.3, "log10_rate_constant_per_second": {"r²SCAN+rVV10": [8.6, 10.3, 11.4], "rev-vdW-DF2": [9.3, 10.9, 11.9], "optB88-vdW": [5.5, 7.8, 9.3], "HSE06-D3(BJ)": [7.0, 9.0, 10.3], "ωB97M-V": [7.8, 9.6, 10.8], "spread": [3.8, 3.1, 2.6]}}}, "fastest_reaction_by_r²SCAN+rVV10_at_250_C": {"equation": "O–H* + Ru(EtCp)₂ → O–Ru(EtCp)* + EtCpH", "doubts": ["Some of these results are doubtful; see the notes after them."], "sort": "exchange of its EtCp with the face's O–H", "lengths_at_its_top_Å": {"O–H, parting": 1.24, "H–C, forming": 1.35, "Ru–O, forming": 2.17}, "top_eV": {"r²SCAN+rVV10": 1.18, "rev-vdW-DF2": 1.2, "optB88-vdW": 0.81, "HSE06-D3(BJ)": 1.24, "ωB97M-V": 1.44, "spread": "0.63 eV (53%)"}, "reaction_energy_with_the_by_product_in_the_gas_eV": {"r²SCAN+rVV10": 1.98, "rev-vdW-DF2": 1.89, "optB88-vdW": 1.57, "HSE06-D3(BJ)": 1.96, "ωB97M-V": 2.02, "spread": "0.45 eV (23%)"}, "desorption_barrier_of_the_by_product_eV": {"r²SCAN+rVV10": 1.73, "rev-vdW-DF2": 1.62, "optB88-vdW": 1.71, "HSE06-D3(BJ)": 1.57, "ωB97M-V": 1.57, "spread": "0.16 eV (9%)"}, "vibrations": "calculated", "log10_prefactor_per_second_at_250_C": 12.2, "notes_on_the_results": {"doubts": ["A stretch of its way has no located saddle, and a higher one may lie there."]}}, "log10_rate_of_the_fastest_reaction_per_site_per_second": {"r²SCAN+rVV10": [-18.6, -14.5, -11.5], "rev-vdW-DF2": [-17.8, -13.6, -10.9], "optB88-vdW": [-13.9, -10.6, -8.3], "HSE06-D3(BJ)": [-18.7, -14.3, -11.4], "ωB97M-V": [-19.5, -15.1, -12.5], "spread": [5.6, 4.5, 4.2]}}}, "inhibitor_on_the_clean_surfaces": {"O-covered Ru": {"cell": "1.01 nm², 68 atoms before the gas, 3×3 k-points and 540 eV", "whole_molecule": {"held_by": "no bond or hydrogen bond, going by distances", "shortest_distances_Å": {"its H to the face's Ru": 2.05}, "bader_charge_of_the_bound_molecule_e": 0.13, "binding_energy_eV": {"r²SCAN+rVV10": -1.21, "rev-vdW-DF2": -0.91, "optB88-vdW": -1.03, "spread": "0.30 eV (25%)"}, "vibrations": "calculated", "desorption": {"log10_prefactor_per_second_at_250_C": 18.6, "log10_rate_constant_per_second": {"r²SCAN+rVV10": [5.0, 7.7, 9.4], "rev-vdW-DF2": [8.6, 10.6, 11.8], "optB88-vdW": [7.1, 9.3, 10.8], "spread": [3.6, 2.9, 2.4]}}}, "fastest_reaction_by_r²SCAN+rVV10_at_250_C": {"equation": "SiMe₃(NMe₂) → C₅H₁₄NSi* + H*, by C–H scission, on the face's metal atoms", "doubts": ["Some of these results are doubtful; see the notes after them."], "sort": "scission of one of its C–H bonds on the face's metal atoms", "lengths_at_its_top_Å": {"C–H, parting": 1.75}, "bader_charge_of_the_gas's_atoms_at_its_end_e": -0.01, "barrier_eV": {"r²SCAN+rVV10": 0.51, "rev-vdW-DF2": 0.36, "optB88-vdW": 0.42, "spread": "0.15 eV (29%)"}, "top_eV": {"r²SCAN+rVV10": -0.7, "rev-vdW-DF2": -0.54, "optB88-vdW": -0.62, "spread": "0.16 eV (23%)"}, "vibrations": "calculated", "log10_prefactor_per_second_at_250_C": 13.9, "notes_on_the_results": {"doubts": ["By r²SCAN+rVV10 at 250 °C its H could return within a second, so its rate holds only if that H is carried off."]}}, "log10_rate_of_the_fastest_reaction_per_site_per_second": {"r²SCAN+rVV10": [5.4, 5.3, 5.3], "rev-vdW-DF2": [5.4, 5.3, 4.9], "optB88-vdW": [5.4, 5.3, 5.2], "spread": [0.0, 0.0, 0.4]}, "other_reactions": [{"equation": "SiMe₃(NMe₂) → SiMe₃* + NMe₂*", "doubts": ["Some of these results are doubtful; see the notes after them."], "notes_on_the_results": {"doubts": ["A stretch of its way has no located saddle, and a higher one may lie there.", "Its reaction energy is that of a lower form of the product, to which no way was calculated."]}}]}, "SiOCH": {"cell": "1.45 nm², 109 atoms before the gas, 1×1 k-points and 540 eV", "whole_molecule": {"held_by": "1 hydrogen bond between its N and the face's H", "shortest_distances_Å": {"its N to the face's H": 1.68}, "bader_charge_of_the_bound_molecule_e": 0.08, "binding_energy_eV": {"r²SCAN+rVV10": -0.84, "rev-vdW-DF2": -0.79, "optB88-vdW": -0.98, "HSE06-D3(BJ)": -0.88, "ωB97M-V": -0.82, "spread": "0.19 eV (23%)"}, "vibrations": "calculated", "desorption": {"log10_prefactor_per_second_at_250_C": 18.2, "log10_rate_constant_per_second": {"r²SCAN+rVV10": [9.3, 11.0, 12.2], "rev-vdW-DF2": [9.9, 11.5, 12.6], "optB88-vdW": [7.6, 9.7, 11.0], "HSE06-D3(BJ)": [8.8, 10.6, 11.8], "ωB97M-V": [9.5, 11.2, 12.3], "spread": [2.3, 1.8, 1.6]}}}, "fastest_reaction_by_r²SCAN+rVV10_at_250_C": {"equation": "O–H* + SiMe₃(NMe₂) → O–SiMe₃* + HNMe₂", "sort": "exchange of its NMe₂ with the face's O–H", "lengths_at_its_top_Å": {"O–H, parting": 1.65, "H–N, forming": 1.05, "Si–O, forming": 2.31}, "barrier_eV": {"r²SCAN+rVV10": 0.56, "rev-vdW-DF2": 0.52, "optB88-vdW": 0.49, "HSE06-D3(BJ)": 0.58, "ωB97M-V": 0.5, "spread": "0.09 eV (16%)"}, "top_eV": {"r²SCAN+rVV10": -0.28, "rev-vdW-DF2": -0.27, "optB88-vdW": -0.49, "HSE06-D3(BJ)": -0.3, "ωB97M-V": -0.32, "spread": "0.22 eV (79%)"}, "reaction_energy_with_the_by_product_in_the_gas_eV": {"r²SCAN+rVV10": -1.0, "rev-vdW-DF2": -0.93, "optB88-vdW": -1.06, "HSE06-D3(BJ)": -1.07, "ωB97M-V": -1.02, "spread": "0.14 eV (14%)"}, "desorption_barrier_of_the_by_product_eV": {"r²SCAN+rVV10": 0.41, "rev-vdW-DF2": 0.4, "optB88-vdW": 0.57, "HSE06-D3(BJ)": 0.46, "ωB97M-V": 0.45, "spread": "0.17 eV (41%)"}, "vibrations": "calculated", "log10_prefactor_per_second_at_250_C": 11.9}, "log10_rate_of_the_fastest_reaction_per_site_per_second": {"r²SCAN+rVV10": [0.6, 0.3, 0.0], "rev-vdW-DF2": [0.5, 0.2, 0.0], "optB88-vdW": [3.0, 2.2, 1.7], "HSE06-D3(BJ)": [0.8, 0.4, 0.2], "ωB97M-V": [1.1, 0.6, 0.4], "spread": [2.5, 2.0, 1.7]}}}, "inhibitor_layers": {"O-covered Ru": {"form": "a layer of SiC₃H₉ and C₂H₆N from SiMe₃(NMe₂), held by Si–O bonds (SiMe₃(NMe₂) → SiC₃H₉* + C₂H₆N*)", "molecules_in_the_cell": 2, "molecules_per_nm2": 1.1, "height_Å": 3.8, "bonds_to_the_face_of_its_largest_fragment": {"Si–O": {"for_each_molecule": 1.0, "mean_Å": 1.68}}, "share_of_the_face_hidden_from_above": 0.61, "widest_opening_from_above_Å": 3.3, "widest_opening_with_one_missing_Å": 7.5, "energy_of_adding_the_first_eV": {"r²SCAN+rVV10": -2.33, "rev-vdW-DF2": -1.96, "optB88-vdW": -2.05, "spread": "0.37 eV (16%)"}, "loss_by_heat": {"equation": "C₃H₉Si* → CH₃* + C₂H₆Si*", "doubts": ["Only the scission of one of each molecule's Si–C bonds was searched. Its other bonds may part far sooner.", "Some of these results are doubtful; see the notes after them."], "top_eV": {"r²SCAN+rVV10": 0.99, "rev-vdW-DF2": 1.04, "optB88-vdW": 1.17, "spread": "0.18 eV (18%)"}, "reaction_energy_eV": {"r²SCAN+rVV10": 0.81, "rev-vdW-DF2": 0.87, "optB88-vdW": 1.05, "spread": "0.24 eV (30%)"}, "vibrations": "calculated and estimated", "log10_rate_of_crossing_its_top_per_molecule_per_second": {"r²SCAN+rVV10": [1.5, 3.6, 5.1], "rev-vdW-DF2": [0.9, 3.2, 4.7], "optB88-vdW": [-0.7, 1.9, 3.7], "spread": [2.2, 1.7, 1.4]}, "notes_on_the_results": {"doubts": ["By r²SCAN+rVV10 at 250 °C its product mostly falls back, so its rate of crossing is an upper limit on its decomposing by this path.", "In C₃H₉Si* → CH₃* + C₂H₆Si* nothing was followed to the gas. Its products lie where the path ended, which may be far above their lowest places. So the molecule may decompose nearly as fast as it crosses that top."]}}}, "SiOCH": {"form": "a layer of SiC₃H₉ from SiMe₃(NMe₂), held by Si–O bonds, in place of some of the face's H (SiMe₃(NMe₂) + H* → SiC₃H₉* + C₂H₇N)", "doubts": ["Some of these results are doubtful; see the notes after them."], "molecules_in_the_cell": 1, "molecules_per_nm2": 0.7, "height_Å": 3.1, "bonds_to_the_face": {"Si–O": {"for_each_molecule": 1.0, "mean_Å": 1.65}}, "share_of_the_face_hidden_from_above": 0.2, "widest_opening_from_above_Å": 10.4, "face's_protons_left_in_the_cell": {"O–H": 1}, "energy_of_adding_the_first_eV": {"r²SCAN+rVV10": -1.0, "rev-vdW-DF2": -0.94, "optB88-vdW": -1.09, "HSE06-D3(BJ)": -1.1, "ωB97M-V": -1.03, "spread": "0.16 eV (16%)"}, "loss_by_H₂": {"equation": "C₃H₉Si* + H₂ → C₃H₁₀Si + H*", "top_eV": {"r²SCAN+rVV10": 2.55, "rev-vdW-DF2": 2.48, "optB88-vdW": 2.53, "HSE06-D3(BJ)": 2.57, "ωB97M-V": 2.67, "spread": "0.19 eV (7%)"}, "reaction_energy_with_the_by_product_in_the_gas_eV": {"r²SCAN+rVV10": 1.37, "rev-vdW-DF2": 1.31, "optB88-vdW": 1.5, "HSE06-D3(BJ)": 1.38, "ωB97M-V": 1.38, "spread": "0.19 eV (14%)"}, "vibrations": "calculated", "log10_rate_per_molecule_per_second": {"r²SCAN+rVV10": [-27.3, -21.4, -17.4], "rev-vdW-DF2": [-26.5, -20.7, -16.8], "optB88-vdW": [-27.1, -21.2, -17.2], "HSE06-D3(BJ)": [-27.5, -21.5, -17.5], "ωB97M-V": [-28.8, -22.6, -18.4], "spread": [2.3, 1.9, 1.6]}}, "notes_on_the_results": {"doubts": ["The layer that we call full hides 20% of the face, not counting the face's own groups, and has an opening 10.4 Å wide. One more molecule can be added, and only our criterion on its energy stops the layer there."]}}}, "precursor_on_a_full_layer": {"O-covered Ru": {"note": "These take the layer as given, though r²SCAN+rVV10 doesn't show it to stay at 150 or 250 or 350 °C.", "cell": "1.76 nm², with 163 atoms in the slab and its layer, 2×2 k-points and a cutoff of 540 eV", "not_searched": ["The clean face's reaction Ru(EtCp)₂ → Ru(EtCp)* + EtCp* wasn't searched here."], "whole_molecule": {"held_by": "no bond or hydrogen bond, going by distances", "shortest_distances_Å": {"its Ru to an inhibitor's H": 3.02}, "height_of_its_Ru_above_the_undisturbed_layer's_highest_heavy_atom_Å": 1.3, "bader_charge_of_the_bound_molecule_e": 0.0, "binding_energy_eV": {"r²SCAN+rVV10": -1.0, "rev-vdW-DF2": -0.83, "optB88-vdW": -1.17, "spread": "0.34 eV (34%)"}, "vibrations": "estimated", "desorption": {"log10_prefactor_per_second_at_250_C": 18.2, "log10_rate_constant_per_second": {"r²SCAN+rVV10": [7.7, 9.7, 11.1], "rev-vdW-DF2": [9.7, 11.3, 12.4], "optB88-vdW": [5.6, 8.1, 9.7], "spread": [4.1, 3.2, 2.7]}}}, "fastest_reaction_by_r²SCAN+rVV10_at_250_C": {"equation": "Ru(EtCp)₂ → C₁₄H₁₇Ru* + H*, by C–H scission, on the face's metal atoms", "doubts": ["Some of these results are doubtful; see the notes after them."], "sort": "scission of one of its C–H bonds on the face's metal atoms", "lengths_at_its_top_Å": {"C–H, parting": 1.4}, "barrier_eV": {"r²SCAN+rVV10": 1.07, "rev-vdW-DF2": 1.27, "optB88-vdW": 1.51, "spread": "0.44 eV (41%)"}, "reaction_energy_eV": {"rev-vdW-DF2": -0.42, "optB88-vdW": -0.5}, "vibrations": "estimated", "log10_prefactor_per_second_at_250_C": 12.7, "notes_on_the_results": {"doubts": ["By r²SCAN+rVV10 at 250 °C its H could return within a second, so its rate holds only if that H is carried off.", "The search moved inhibitors by up to 2.4 Å across the face, and the energies include that. No barrier to those moves was calculated, so the layer may block more than this shows."]}}, "log10_rate_of_the_fastest_reaction_per_site_per_second": {"r²SCAN+rVV10": [-1.6, -1.6, -1.6], "rev-vdW-DF2": [-6.0, -5.2, -4.6], "optB88-vdW": [-4.9, -4.3, -3.8], "spread": [4.4, 3.6, 3.0]}}, "SiOCH": {"cell": "1.45 nm², with 121 atoms in the slab and its layer, 1×1 k-points and a cutoff of 540 eV", "whole_molecule": {"held_by": "no bond or hydrogen bond, going by distances", "shortest_distances_Å": {"its C to the face's H": 2.61}, "height_of_its_Ru_above_the_undisturbed_layer's_highest_heavy_atom_Å": 0.3, "bader_charge_of_the_bound_molecule_e": 0.01, "binding_energy_eV": {"r²SCAN+rVV10": -0.72, "rev-vdW-DF2": -0.67, "optB88-vdW": -0.98, "HSE06-D3(BJ)": -0.82, "ωB97M-V": -0.82, "spread": "0.31 eV (43%)"}, "vibrations": "estimated", "desorption": {"log10_prefactor_per_second_at_250_C": 18.2, "log10_rate_constant_per_second": {"r²SCAN+rVV10": [10.9, 12.4, "at once"], "rev-vdW-DF2": [11.6, 12.9, "at once"], "optB88-vdW": [7.9, 9.9, 11.2], "HSE06-D3(BJ)": [9.7, 11.4, 12.5], "ωB97M-V": [9.7, 11.4, 12.5], "spread": [3.7, 3.0, null]}}}, "fastest_reaction_by_r²SCAN+rVV10_at_250_C": {"equation": "O–H* + Ru(EtCp)₂ → O–Ru(EtCp)* + EtCpH", "sort": "exchange of its EtCp with the face's O–H", "lengths_at_its_top_Å": {"O–H, parting": 1.26, "H–C, forming": 1.35, "Ru–O, forming": 2.14}, "barrier_eV": {"r²SCAN+rVV10": 2.51, "rev-vdW-DF2": 2.48, "optB88-vdW": 2.36, "HSE06-D3(BJ)": 2.73, "ωB97M-V": 2.84, "spread": "0.48 eV (19%)"}, "reaction_energy_with_the_by_product_in_the_gas_eV": {"r²SCAN+rVV10": 2.46, "rev-vdW-DF2": 2.47, "optB88-vdW": 2.09, "HSE06-D3(BJ)": 2.47, "ωB97M-V": 2.47, "spread": "0.38 eV (15%)"}, "desorption_barrier_of_the_by_product_eV": {"r²SCAN+rVV10": 1.43, "rev-vdW-DF2": 1.43, "optB88-vdW": 1.5, "HSE06-D3(BJ)": 1.28, "ωB97M-V": 1.28, "spread": "0.22 eV (15%)"}, "vibrations": "estimated", "log10_prefactor_per_second_at_250_C": 12.8}, "log10_rate_of_the_fastest_reaction_per_site_per_second": {"r²SCAN+rVV10": [-24.7, -19.2, -15.8], "rev-vdW-DF2": [-24.7, -19.3, -16.0], "optB88-vdW": [-20.2, -15.6, -12.7], "HSE06-D3(BJ)": [-24.8, -19.7, -16.6], "ωB97M-V": [-25.2, -20.5, -17.4], "spread": [5.0, 4.9, 4.7]}}}, "precursor_on_a_layer_with_one_molecule_missing": {"O-covered Ru": {"note": "These take the layer as given, though r²SCAN+rVV10 doesn't show it to stay at 150 or 250 or 350 °C.", "cell": "1.76 nm², with 141 atoms in the slab and its layer, 2×2 k-points and a cutoff of 540 eV", "not_searched": ["No further reaction was searched, since in the learned potential the precursor reacts freely with the face itself."], "whole_molecule": {"held_by": "bonding of its C to the face's Ru", "shortest_distances_Å": {"its C to the face's Ru": 2.42}, "height_of_its_Ru_above_the_undisturbed_layer's_highest_heavy_atom_Å": 0.7, "bader_charge_of_the_bound_molecule_e": 0.08, "binding_energy_eV": {"r²SCAN+rVV10": -1.48, "rev-vdW-DF2": -1.21, "optB88-vdW": -1.46, "spread": "0.27 eV (18%)"}, "vibrations": "estimated", "desorption": {"log10_prefactor_per_second_at_250_C": 17.3, "log10_rate_constant_per_second": {"r²SCAN+rVV10": [0.5, 3.7, 5.9], "rev-vdW-DF2": [3.8, 6.4, 8.1], "optB88-vdW": [0.7, 3.9, 6.1], "spread": [3.3, 2.7, 2.2]}}}, "fastest_reaction_by_r²SCAN+rVV10_at_250_C": {"equation": "Ru(EtCp)₂ → C₁₄H₁₇Ru* + H*, by C–H scission, on the face's metal atoms", "doubts": ["Some of these results are doubtful; see the notes after them."], "sort": "scission of one of its C–H bonds on the face's metal atoms", "lengths_at_its_top_Å": {"C–H, parting": 1.65}, "barrier_eV": {"r²SCAN+rVV10": 0.46, "rev-vdW-DF2": 0.47, "optB88-vdW": 0.56, "spread": "0.10 eV (22%)"}, "top_eV": {"r²SCAN+rVV10": -1.03, "rev-vdW-DF2": -0.74, "optB88-vdW": -0.9, "spread": "0.29 eV (28%)"}, "reaction_energy_eV": {"r²SCAN+rVV10": -1.37, "rev-vdW-DF2": -1.05, "optB88-vdW": -1.25, "spread": "0.32 eV (23%)"}, "vibrations": "estimated", "log10_prefactor_per_second_at_250_C": 12.6, "notes_on_the_results": {"doubts": ["By r²SCAN+rVV10 at 250 °C its H could return within a second, so its rate holds only if that H is carried off."]}}, "log10_rate_of_the_fastest_reaction_per_site_per_second": {"r²SCAN+rVV10": [4.2, 4.1, 4.1], "rev-vdW-DF2": [4.2, 4.1, 4.1], "optB88-vdW": [4.2, 4.1, 4.1], "spread": [0.0, 0.0, 0.0]}}, "SiOCH": "The cell holds one molecule, so this is the clean surface."}, "comparison": {"about": "These are calculated steps on ideal slabs, and no forecast of whether or where a film grows, even where the methods agree. A rule that we built on such steps called 22 of 50 published cases of selective deposition rightly (44%), where always saying “no selectivity” gets 25. What follows comes from the same states as the rates above. The precursor's uptake is how often an empty site gains it for at least a second. Where the bound molecule stays that long, every collision is assumed to count, less any that a calculated saddle before that state turns back. Otherwise it's the collisions times the chance of its likeliest reaction that leaves its central atom there. It has a range where a product can fall back or carry that atom off, or where the whole molecule, if it ignored its neighbours, would fill most sites but leaves within a second, as the further step that uses that state up takes a second or no time. Where r²SCAN+rVV10 has a by-product leave within that second, its calculated exit is the further step, and gives no range. By our own criterion the inhibitor stays where a lone molecule takes the layer's form within 100 s at 100 Pa, and then can't return to the gas within a second. A form that loses an H to a metal, or an acidic one to a bare metallic nitride's N or a metal's adsorbed O (whose hop to the metal is assumed), stays instead unless it's over 0.2 eV uphill in free energy, with that H adsorbed or gone as H₂ at 0.1 Pa, and always where we lack the H's energy. The layer is then taken to be complete, unless heat removes one of its molecules, or takes one over the top of a scission on a metal (other than a β hydrogen's), within a second, which may only thin it, and the precursor then has no rate. Nor has it where a form that wouldn't last crosses such a top, or loses one of two fragments other than H, sooner than it returns to the gas. Otherwise, where no form stays the surface is taken to be clean, though a few molecules may still break there, and where only another form does, whose layer wasn't calculated, the precursor has no rate. A layer is full by our own cut-off on what a further molecule gains, and a missing molecule's site is as it was before the inhibitor came. Further bonds, cross-links and reactions of a molecule's leftover ligands are left out, and only a few sorts of loss were searched. A form that has given off a by-product is assumed not to return, though on a hydroxylated oxide it might, by taking a neighbouring OH's proton.", "the_inhibitor's_fate": {"O-covered Ru": {"note": "These leave out a possible way of decomposing, which wasn't searched.", "r²SCAN+rVV10": ["thins or decomposes", "thins or decomposes", "thins or decomposes"], "rev-vdW-DF2": ["thins or decomposes", "thins or decomposes", "thins or decomposes"], "optB88-vdW": ["stays", "thins or decomposes", "thins or decomposes"]}, "SiOCH": {"note": "These leave out its decomposition, which has no calculated rate.", "r²SCAN+rVV10": ["stays", "stays", "stays"], "rev-vdW-DF2": ["stays", "stays", "stays"], "optB88-vdW": ["stays", "stays", "stays"], "HSE06-D3(BJ)": ["stays", "stays", "stays"], "ωB97M-V": ["stays", "stays", "stays"]}}, "log10_of_the_precursor's_uptake_on_O-covered Ru_over_that_on_SiOCH": {"without the inhibitor": {"r²SCAN+rVV10": ["18.8 to 22.8", 18.6, 15.6], "rev-vdW-DF2": ["19.1 to 22.0", 17.8, 15.0], "optB88-vdW": ["14.4 to 18.1", 14.7, 12.4], "spread": [4.7, 3.9, 3.2]}}, "at_250_C": {"the inhibitor": "By r²SCAN+rVV10, on O-covered Ru the inhibitor thins or decomposes, and on SiOCH it stays. On O-covered Ru heat breaks up a better-held molecule of the layer in very roughly 10^-4 s (C₃H₉Si* → CH₃* + C₂H₆Si*, +0.8 eV), though its fragments may rejoin. What that leaves can differ from the calculated gap. On SiOCH one more molecule would still lower the free energy, by about 0.4 eV, so a real layer may be denser, and may block better. On SiOCH the layer that we call full hides only 20% of the face, not counting any groups of the face's own. On SiOCH no rate is given for the layer's loss by heat.", "without the inhibitor": "By r²SCAN+rVV10, on O-covered Ru the precursor is taken up by reacting (Ru(EtCp)₂ → C₁₄H₁₇Ru* + H*, by C–H scission, on the face's metal atoms), at about 10^4 s⁻¹. On O-covered Ru that holds only if the H that it loses doesn't return. On SiOCH the precursor is taken up by reacting (O–H* + Ru(EtCp)₂ → O–Ru(EtCp)* + EtCpH), at under 10^-10 s⁻¹. On SiOCH part of that reaction's way has no calculated top, so the rate may be too high. Its calculated uptake is at least tenfold faster on O-covered Ru by all 3 methods."}}, "run_times": {"about": "Measured hours of all the calculations that this pair draws on, most of which other records share. A card is a GPU.", "programs": ["dft", "dft", "PET-MAD-S 1.6.0", "dft-python", "simple-dftd3 1.7"], "r²SCAN+rVV10": {"core_hours": 2401.1, "card_hours": 0.04}, "rev-vdW-DF2": {"core_hours": 272.11}, "optB88-vdW": {"core_hours": 306.05}, "HSE06-D3(BJ)": {"core_hours": 0.42, "card_hours": 0.15}, "ωB97M-V": {"core_hours": 1.03, "card_hours": 0.32}, "searches, and other runs": {"core_hours": 637.15, "card_hours": 0.19}}}